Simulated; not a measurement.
{"formula": "ZrMnGa", "space_group": "Amm2", "property": "relaxed structure and formation energy", "method": {"name": "r²SCAN", "program": "dft", "known_error": "On magnetic metals in our tests, it missed measured formation enthalpies by 0.08 eV per atom and volumes by 2% on average. Its competing phases and elements may have used any of our builds. Put on one zero, their energies agreed within 0.13 meV per atom in nine of ten, but about one magnetic run in fifty ended in another state."}, "notes": ["A learned potential took the relaxation's first steps, and DFT finished it. No distortion of lower symmetry was looked for, except any that an order of spins or orbitals brings, so the crystal may be unstable against one.", "The hull is built from a list of measured and predicted phases of these elements, in the same method. Most of those were relaxed by a learned potential and then loosely by DFT, which in a few left the potential's cell as it was.", "In our tests the cohesive energies of 22 transition metals missed by 0.4 eV per atom on average, and a compound carries its elements' errors in proportion.", "The states at the Fermi level are averaged over about 0.1 eV.", "A label such as Zr1 counts that element's sites, in the structure's order.", "The formation energy is relative to ω-Zr (lower in r²SCAN than its usual form), antiferromagnetic δ-Mn (lower in r²SCAN than its usual form) and α-Ga.", "The relaxed crystal is itself among the listed phases, one from the Materials Project.", "A non-collinear magnetic order, of which none was calculated, may be lower.", "r²SCAN can give a metal moments that are too large, or that the real one lacks, and can choose the wrong order.", "r²SCAN's large moments on Mn made several metals' volumes over 5% too large in our tests."], "caution": "Some of these results are doubtful; see the notes after them.", "values": {"formation_energy_eV_per_atom": -0.436, "energy_above_hull_meV_per_atom": 47, "cohesive_energy_eV_per_atom": 4.36, "band_gap_eV": 0.0, "states_at_fermi_level_per_eV_per_atom": 0.65, "unenhanced_sommerfeld_coefficient_mJ_per_K2_per_mol_of_atoms": 1.54, "density_g_per_cm3": 7.05, "volume_Å3_per_atom": 16.94, "magnetic_order": "antiferromagnetic", "kind_of_order_is_decided_in_this_method": true, "net_moment_μB_per_formula_unit": 0.0, "dimensions_of_bonding": 3, "is_polar": true, "nearest_neighbours_Å": {"Mn–Ga": 2.54, "Mn–Mn": 2.56, "Zr–Mn": 2.96}, "neighbours": {"Zr1": "7 Mn at 3.02 to 3.10 Å, 5 Ga (1 at 3.05, 2 at 3.07 and 2 at 3.11 Å) and 4 Zr (1 at 3.08, 1 at 3.17 and 2 at 3.22 Å)", "Zr2": "5 Mn (2 at 2.96, 1 at 2.97 and 2 at 3.14 Å), 7 Ga (3 at 3.07, 2 at 3.09 and 2 at 3.14 Å) and 4 Zr (1 at 3.17, 2 at 3.22 and 1 at 3.36 Å)", "Mn1 and Mn3": "4 Mn at 2.56 to 2.70 Å, 2 Ga at 2.60 to 2.61 Å and 6 Zr at 2.96 to 3.07 Å [icosahedron]", "Mn2": "6 Ga (2 at 2.54, 2 at 2.61 and 2 at 2.70 Å) and 6 Zr (2 at 3.10 and 4 at 3.14 Å) [icosahedron]", "Ga1": "4 Mn (1 at 2.60 and 3 at 2.61 Å), 2 Ga at 2.69 Å and 6 Zr (1 at 3.05, 3 at 3.07 and 2 at 3.11 Å) [icosahedron]", "Ga2": "2 Mn at 2.54 and 2.70 Å, 4 Ga (1 at 2.56, 2 at 2.69 and 1 at 2.74 Å) and 6 Zr (2 at 3.07, 2 at 3.09 and 2 at 3.14 Å) [icosahedron]"}, "lowest_mixture_of_other_formulas": [{"formula": "ZrGa", "space_group": "I4_1/amd", "share_of_atoms": 0.667, "formation_energy_eV_per_atom": -0.724, "structure_is_from": "the Materials Project"}, {"formula": "Mn", "share_of_atoms": 0.333}], "energy_above_that_mixture_meV_per_atom": 47}, "structure": {"cell": {"a": 8.489, "b": 5.3, "c": 9.039}, "sites": [["Zr", "4c", 0.1816, 0, 0], ["Zr", "4c", 0.3022, 0, 0.3325], ["Mn", "2a", 0, 0, 0.4977], ["Mn", "2b", 0.5, 0, 0.8327], ["Mn", "4d", 0, 0.2454, 0.2543], ["Ga", "4c", 0.2465, 0, 0.6686], ["Ga", "4e", 0.5, 0.2418, 0.0756]], "relaxed_in": "r²SCAN", "before_relaxation": {"source": "a calculated one from the Materials Project", "space_group": "Amm2", "cell": {"a": 8.461, "b": 5.14, "c": 8.789}, "sites": [["Zr", "4c", 0.1762, 0, 0], ["Zr", "4c", 0.3078, 0, 0.3358], ["Mn", "2a", 0, 0, 0.4951], ["Mn", "2b", 0.5, 0, 0.8351], ["Mn", "4d", 0, 0.2199, 0.2654], ["Ga", "4c", 0.2327, 0, 0.6759], ["Ga", "4e", 0.5, 0.2436, 0.081]]}}, "notes_on_the_results": {"notes": ["Learned potentials relaxed some other structures of this formula and put them higher, and DFT didn't calculate them. The nearest is in space group P-62m, and is estimated to lie about 110 meV per atom higher.", "In its magnetic order, a distortion shifts atoms by up to 0.04 Å, which is averaged out in the structure that is given."]}, "run_times": {"relaxation_and_ground_state": ["The learned potential PET-OMat, first guess at the structure, which DFT may not use (12 atoms): 8 s on 4 vCPUs (AMD EPYC).", "r²SCAN single point, 2 runs (12 atoms, spin-polarised): 78 s (48 k-points) and 2.3 min (180 k-points, light settings) on 4 vCPUs (Intel Xeon).", "r²SCAN relaxation, 6 runs (spin-polarised): from 39 s to 2.2 min (both of those: 12 atoms, 180 k-points, 6 steps) on 16 vCPUs (Intel Xeon), summing to 8.9 min.", "r²SCAN single point, 6 runs (12 atoms, spin-polarised, light settings): from 45 s to 64 s (both of those: 180 k-points) on 4 vCPUs (Intel Xeon), summing to 5.4 min.", "r²SCAN single point, 17 runs (spin-polarised): from 17 s (24 atoms, 96 k-points, light settings) to 84 s (24 atoms, 240 k-points) on 16 vCPUs, summing to 13 min.", "r²SCAN single point with band energies (24 atoms, 240 k-points, bands at 197 k-points, spin-polarised): 2.4 min on 16 vCPUs (AMD EPYC).", "Together these used 7.2 vCPU-hours."]}}